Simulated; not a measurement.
{"formula": "VB3", "space_group": "C2/m", "property": "phonon-limited electrical resistivity", "method": {"name": "Harmonic phonons and their coupling to the electrons by linear response in r²SCAN, without spin–orbit coupling, and then the Boltzmann equation, whose result our own script scales to the converged plasma energy", "program": "dft", "known_error": "In our tests it gave 0.35 to 1.6 times the measured resistivities of 37 compounds, and typically 0.85 times."}, "notes": ["The mesh of phonons stands for a supercell 11 Å wide. The electrons' smearing of 0.4 eV, with which the phonons were calculated, can hide a weak charge-density wave. For the sums over the Fermi surface, the phonons and their coupling were interpolated onto a much denser mesh.", "The resistivity that is given without an axis is the inverse of the conductivity's mean over directions, the mean free path is a mean too, and the plasma energy a root mean square.", "The wire is a square one along the best of three directions at right angles, whose walls scatter every electron diffusely. Wires in other directions may differ: in our two tests on cubic metals, they gave up to 7% more in NiAl, and about twice as much in ReO₃.", "In our tests on 20 superconductors, λ in r²SCAN was typically 1.5 times the value inferred from experiment."], "caution": "Some of these results are doubtful; see the notes after them.", "structure": {"cell": {"a": 7.586, "b": 2.942, "c": 5.89, "beta": 110.31}, "sites": [["V", "4i", 0.1914, 0, 0.1668], ["B", "4i", 0.0554, 0, 0.7162], ["B", "4i", 0.19, 0, 0.5257], ["B", "4i", 0.462, 0, 0.1229]], "relaxed_in": "r²SCAN", "starting_structure": "a calculated one from the Open Quantum Materials Database"}, "values": {"resistivity_300K_microohm_cm": 14, "principal_resistivity_300K_microohm_cm": [8.6, 18, 25], "directions_of_principal_resistivity": ["along c", "along b", "at 21° to a"], "resistivity_rise_300K_percent_per_K": 0.57, "resistivity_77K_microohm_cm": 0.36, "resistivity_of_8nm_wire_along_best_of_three_axes_300K_microohm_cm": 32, "current_weighted_mean_free_path_300K_nm": 18, "drude_lifetime_300K_fs": 36, "electronic_thermal_conductivity_by_wiedemann_franz_300K_W_per_m_K": 51, "plasma_energy_eV": 3.1, "principal_plasma_energy_eV": [2.3, 2.8, 4.0], "directions_of_principal_plasma_energy": ["at 20° to a", "along b", "at 1° to c"], "root_mean_square_fermi_speed_1e6_m_per_s": 0.38, "states_of_both_spins_at_fermi_level_per_eV_per_atom": 0.19, "electron_phonon_coupling_lambda": 0.21, "transport_electron_phonon_coupling": 0.22, "phonon_energy_below_which_half_of_the_transport_coupling_lies_meV": 54, "phonon_energy_below_which_half_of_the_resistivity_at_77K_lies_meV": 32}, "ground_state": {"method": "r²SCAN", "program": "dft", "energy_above_hull_meV_per_atom": 35, "magnetic_order": "none"}, "notes_on_the_results": {"notes": ["The density of states is averaged over much less than 0.1 eV, and a mean over that range differs from it.", "In μΩ cm, the resistivity is 1207 times the transport coupling, λ_tr, over the square of the plasma energy in eV, times 0.65 for how fully 300 K excites the phonons, and times 0.80 for the rest: the current favours the states that scatter least, and the bands change within kT of the Fermi level. The rise with temperature and the value at 77 K are by Ziman's formula, which at 77 K lay 10 to 80% above the full Boltzmann equation in our tests.", "The mean free path isn't scaled to the converged plasma energy, and its convergence with the mesh for the Fermi surface wasn't checked. With an eighth of the points on the mesh for the Fermi surface, the resistivity comes out within 1%, and the wire's differs by under 1%. The density of states on the mesh for the Fermi surface is 6% above the converged one, so λ is probably about as much too high. The figure that is given for the states at the Fermi level is the converged one, and not the mesh's. The phonons' own mesh wasn't refined. The phonons were calculated directly at none of the wavevectors that would double the primitive cell, so an instability there could be missed."]}, "run_times": {"this_property": ["r²SCAN single point (8 atoms, 144 k-points): 3 s on 4 vCPUs (Intel Xeon 6975P-C).", "r²SCAN single point (8 atoms, 1,512 k-points): 6 s on 16 vCPUs (AMD EPYC).", "r²SCAN relaxation (8 atoms, 750 k-points, 4 steps): 23 s on 4 vCPUs (Intel Xeon Platinum 8259CL).", "r²SCAN DFPT electron–phonon coupling with its ground state, Boltzmann resistivity and Eliashberg equations (8 atoms, 675 k-points, 25-point q-mesh, 12,800-point fine k- and q-mesh): 1.9 h on 60 vCPUs (Intel Xeon).", "Together these used 112 vCPU-hours."]}}